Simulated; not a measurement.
{"formula": "MgCuSn2As4", "space_group": "I-4", "property": "orbital make-up of the electronic states", "method": {"name": "r²SCAN+rVV10, with Löwdin's projections of the states", "program": "our DFT code", "known_error": "In our tests on 61 crystals, our DFT code and VASP agreed within 0.05 eV on a centre and 1 point on a share nine times in ten, but another choice of orbitals often changes a share by 10 to 60% of itself, and typically moves a centre by 0.1 eV, or by 0.3 for an early metal's d and 0.7 for a metal's p."}, "notes": ["Our DFT code projects the states on free atoms' orbitals, made orthogonal by Löwdin's method, and our own script averages over energy, so counts and shares are approximate.", "A shell's centre is the mean energy of the middle 80% of its filled states, over all its element's atoms, and its marks are the means around their 10% and 90% points. Its count includes its share of the bonds, so a formally empty shell has one too.", "Energies are from the Fermi level, and states are counted down to −12 eV, or −17 for Sn 5s, Sn 5p, As 4s and As 4p. A shell may have gaps between its marks, so its centre is a mean and needn't be a level. Weight in a distant band can pull a mark far out, and the centre too.", "Densities of states are of both spins, and are converged to about 5%, except beside narrow peaks and in dips. Those at the Fermi level are averaged over about 0.1 eV, so beside a steep edge they take in its tail.", "The rest of the states lies in shells that aren't named, such as most elements' outer s, or in no orbital, as between the atoms. Most metals' empty p shells aren't projected on, so their neighbours' counts and shares take in part of that weight.", "These states are calculated without spin–orbit coupling, which would split Sn 5p."], "structure": {"cell": {"a": 5.882, "c": 11.766}, "sites": [["Mg", "2a", 0, 0, 0], ["Cu", "2c", 0, 0.5, 0.25], ["Sn", "2b", 0, 0, 0.5], ["Sn", "2d", 0, 0.5, 0.75], ["As", "8g", 0.2289, 0.2675, 0.1327]], "relaxed_in": "r²SCAN+rVV10", "starting_structure": "a calculated one from the Open Quantum Materials Database"}, "values": {"filled_shells": {"Cu 3d": {"electrons_per_atom": 9.7, "centre_eV": -2.61, "lower_mark_eV": -3.5, "upper_mark_eV": -1.1}, "Sn 5s": {"electrons_per_atom": 1.3, "centre_eV": -7.7, "lower_mark_eV": -11.8, "upper_mark_eV": -4.6}, "Sn 5p": {"electrons_per_atom": 2.2, "centre_eV": null, "lower_mark_eV": null, "upper_mark_eV": -1.2}, "As 4s": {"electrons_per_atom": 1.7, "centre_eV": -10.56, "lower_mark_eV": -11.8, "upper_mark_eV": -5.3}, "As 4p": {"electrons_per_atom": 3.9, "centre_eV": -2.47, "lower_mark_eV": -5.4, "upper_mark_eV": -0.5}}, "states_at_the_fermi_level_per_eV_per_atom": 0.43, "mean_states_per_eV_per_atom_in_ranges_from_the_fermi_level": {"−1.5 to 0 eV": 0.59, "−0.3 to 0 eV": 0.66, "0 to 0.3 eV": 0.3, "0 to 1.5 eV": 0.086}, "shares_at_the_fermi_level_percent": {"As 4p": 72, "Cu 3d": 16, "Sn 5p": 6, "As 4s": 2, "Sn 5s": 1, "the rest": 4}, "states_at_the_fermi_level_per_eV_per_atom_of_its_element": {"Cu 3d": 0.54, "Sn 5s": 0.011, "Sn 5p": 0.097, "As 4s": 0.017, "As 4p": 0.61}}, "ground_state": {"method": "r²SCAN+rVV10", "program": "our DFT code", "energy_above_hull_meV_per_atom": 63, "magnetic_order": "none"}, "notes_on_the_results": {"notes": ["Part of Sn 5p lies far down, among the s bands, which pull its lower mark down to −10.9 eV, and can pull its centre too, which comes out at −4.05 eV, so neither is given as a value.", "Within 1.5 eV of the Fermi level the density of states, per eV and atom and averaged over about 0.1 eV, is highest (0.82) at −1.00 eV. Unaveraged, it is under 0.002, as in a gap or a very light band, from about +0.64 to +1.34 eV."]}, "run_times": {"this_property": ["Our DFT code, r²SCAN+rVV10 single point with density of states (8 atoms, 7×7×7 k-mesh, 13×13×13 k-mesh for the density of states): 50 s on 16 vCPUs (AMD EPYC)."]}}